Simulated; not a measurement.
{"formula": "BaLaAuTeSe2", "space_group": "Cmcm", "property": "point defect", "of": {"defect": "Ba vacancy"}, "method": {"name": "HSE06 supercell at one k-point, with the atoms held where r²SCAN+rVV10 left them after a search in PBEsol, and corrected for its size", "program": "VASP 6.6.1, with our DFT code for the band gap and the permittivities, and pydefect 0.10.1 for the correction"}, "notes": ["Charges from +2 to −2 were calculated, in a supercell of 48 atoms whose images lie 9.8 Å apart. There, at one mean-value k-point, away from Γ, VASP relaxed 16 defect structures with PBEsol, and then, with r²SCAN+rVV10, the best at each charge that the defect held. A relaxation stops, often at its first step in the second functional, once it is predicted to gain under 4 meV more in the first or 8 meV in the second, and that gain is counted. One that runs out of steps may have up to 50 meV left. The size correction (after Kumagai and Oba) uses a static permittivity of 12.3 to 19.6 by axis.", "The remaining notes are on the crystal's structure and ground state.", "The gap in r²SCAN+rVV10 is typically 20 to 30% too narrow, by our tests."], "caution": "Some of these results are doubtful; see the notes after them.", "values": {"host_band_gap_eV": 1.76, "stable_charges": [0, -1, -2], "further_charges_may_be_stable": true, "transition_levels": [{"charges": "0/-1", "above_valence_band_eV": null, "below_conduction_band_eV": null}, {"charges": "-1/-2", "above_valence_band_eV": null, "below_conduction_band_eV": null}]}, "structure": {"cell": {"a": 4.371, "b": 14.642, "c": 11.563}, "sites": [["Ba", "4c", 0, 0.2272, 0.25], ["La", "4a", 0, 0, 0], ["Au", "4c", 0, 0.5272, 0.25], ["Te", "4c", 0, 0.9084, 0.25], ["Se", "8f", 0, 0.3656, 0.5664]], "relaxed_in": "r²SCAN+rVV10", "starting_structure": "a calculated one from the Open Quantum Materials Database"}, "ground_state": {"method": "r²SCAN+rVV10", "program": "our DFT code", "energy_above_hull_meV_per_atom": 62, "magnetic_order": "none"}, "notes_on_the_results": {"notes": ["VASP then ran HSE06 on two of the defect's structures and on the perfect cell, with the atoms held. Those are the states that were stable in r²SCAN or might become so, and the hybrid hasn't tested any other charge. The valence-band top is the perfect cell's highest level, moved by r²SCAN's step from its k-point to the true top, and the gap of 1.8 eV is HSE06's by our DFT code. These values leave out spin–orbit coupling, which narrows the ground state's gap by 0.08 eV.", "A carrier is widely spread in the hybrid. In so small a cell its exchange with itself and the size correction then make its level too deep, so that isn't settled. In our tests such acceptors came out 0.15 to 0.35 eV deeper than measured.", "As the Fermi level rises through the gap, the defect's charge goes from 0 to −1, then −2. (0/−1) isn't settled: at a charge of 0, a further hole may well be held like the one before it, but this method can't show by how much. (−1/−2) isn't settled, and came out 0.35 eV above the valence-band top and 1.41 eV below the conduction-band bottom. It isn't known whether the defect can turn positive.", "Counting from the valence-band top, the study from r²SCAN+rVV10's energies, in the same gap, has (0/−1) shallow, about 0.027 eV from the valence-band top by a hydrogen-like model; (−1/−2) shallow, about 0.11 eV from the valence-band top by a hydrogen-like model.", "At a charge of −2, its 4 nearest Se (at first 3.34 Å away) move about 0.05 Å outwards, its 2 nearest Te (at first 3.44 Å away) move about 0.2 Å inwards, and its 2 nearest Au (at first 3.65 Å away) move by up to 0.2 Å outwards. At a charge of −1, with one unpaired electron and 50% of the atoms' spin on four Te and two Au, its 4 nearest Se (at first 3.34 Å away) move about 0.1 Å outwards, its 2 nearest Te (at first 3.44 Å away) move about 0.15 Å inwards, and its 2 nearest Au (at first 3.65 Å away) move about 0.1 Å outwards.", "At a charge of −1 a carrier has a wide orbital, which in so small a cell gains up to 0.09 eV too much by exchange with itself, so it may be bound that much less.", "At a charge of 0 or above, the vacancy's holes can bond the anions around it in many ways. So further starting structures brought those anions together, or moved one towards the empty site. The most promising new structures, if any, were also relaxed in r²SCAN+rVV10, and count where it finds them clearly lower. A still lower one isn't ruled out. Much of the conduction-band bottom lies on La, whose 4f levels r²SCAN+rVV10 misplaces, so the defect's levels are less sure than usual."], "on_the_method": {"known_error": "This sort of defect wasn't checked systematically, but donors' levels deeper than 0.1 eV were 0.3 eV from measured ones on average, and anion vacancies' 0.5 eV."}}, "run_times": {"this_property": ["Our DFT code, r²SCAN single point, 2 runs (12 atoms): 12 s (24 k-points) and 22 s (120 k-points) on 4 vCPUs (AMD EPYC).", "Our DFT code, r²SCAN single point with band energies (12 atoms, 24 k-points, bands at 57 k-points): 11 s on 16 vCPUs (AMD EPYC).", "Our DFT code, r²SCAN single point with band energies (12 atoms, 24 k-points, bands at 12 k-points): 21 s on 4 vCPUs (AMD EPYC).", "Our DFT code, HSE06 single point with band energies (12 atoms, 48 k-points, bands at 1 k-point): 3.9 min on 16 vCPUs (AMD EPYC).", "Our DFT code, r²SCAN single point with band energies (12 atoms, 81 k-points, bands at 4 k-points): 19 s on 4 vCPUs (AMD EPYC).", "Our DFT code, r²SCAN DFPT Γ-point phonons, permittivity and Born charges with their ground state (12 atoms, 80 k-points, further k-points of its own for the field's response): 1.8 min on 16 vCPUs (AMD EPYC).", "pydefect, finite-size charge corrections, 12 runs: 2 to 5 s each on 4 vCPUs, summing to 35 s.", "Its runs, timed or not, include those on the perfect crystal, and the semilocal search for the defect's structures."]}}